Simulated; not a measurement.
{"material": "P6₃mc MoN(11-20) on P6₃/mmc Ru(10-11)", "family": "joints between two conductors", "design": {"substrate": "Ru", "film": "MoN", "fit": 1}, "method": "One abrupt interface between two stoichiometric slabs in vacuum, at 0 K, with the film strained to the substrate. Indices are on the axes of each space group's standard setting. Each crystal was relaxed beforehand in r²SCAN+rVV10 in VASP. The learned potential PET-MAD ranked its faces and endings, and with D3 chose the arrangement, and but for magnetic metals and some other magnets set the film's thinning and inner displacements and each slab's far face, which DFT holds as they are. r²SCAN+rVV10 in our DFT code (PAW, 480 eV, dipole correction) relaxed up to 6 Å on each side of the interface, and the same atoms of each slab alone, for up to three pairs of endings. The values are those of the pair with the highest work of separation less the cost of its two cuts, which is the potential's less what the bare slabs gain in DFT.", "check_against_measurements": {"summary": "The works were compared with published values for 30 pairs. The 6 pairs of solid elements, whose values rest on estimated surface energies, were 0.27 J/m² off (root mean square), but the 24 of a metal on a carbide, nitride or boride, mostly measured as liquid drops and then raised by 28% (the median by which the solid metals' calculated surface energies exceed their liquids' measured surface tensions), were 1.3 J/m² too high on average, and their differences hardly beat predicting none (1.15 against 1.26 J/m²). The work functions of 41 faces, nearly all of elements, were 0.31 eV off, and 0.11 eV too low on average. Works between other compounds, and the distance, are unchecked. About a fifth of the library was added after this comparison: most of its magnets, ordered alloys and semimetals, every crystal of over 24 atoms, and those with Pr, Nd or a noble gas.", "properties": {"work of separation": {"bar": "missed, with an error in a change of 1.18 J/m², against a bar of 0.45 and 1.44 for predicting no change", "least_change_taken_as_resolved": "1.45 J/m²"}, "contact potential": {"bar": "missed, with an error in a change of 0.41 eV, against a bar of 0.30 and 0.82 for predicting no change", "least_change_taken_as_resolved": "0.45 eV"}}}, "warnings": ["Nothing tests how far the two crystals would react in time, or whether this interface could be grown. Other faces, endings or oxygen contents can give very different values."], "substrate": {"formula": "Ru", "space_group": "P6_3/mmc", "lattice_lengths_A": [2.699, 2.699, 4.267], "face": "(10-11)", "cells_in_the_ending": 1, "outer_planes_before_relaxing": "Ru, Ru at 0.3 Å, Ru at 2.1 Å, Ru at 2.4 Å", "bare_work_function_eV": 5.05}, "film": {"formula": "MoN", "space_group": "P6_3mc", "lattice_lengths_A": [5.733, 5.733, 5.637], "face": "(11-20)", "cells_in_the_ending": 1, "outer_planes_before_relaxing": "Mo₄N₄, Mo₄N₄ at 1.4 Å, Mo₄N₄ at 2.9 Å", "on_the_relaxed_bare_face": "each element's outermost atom lies at a depth of 0.0 Å for N and 0.2 Å for Mo", "note": "The lattice lengths are the unstrained crystal's, and the bare levels the strained film's.", "bare_work_function_eV": 4.09}, "fit": "1 cell of MoN(11-20) on 4 of Ru(10-11), with [0001] along [1-210], in 52.5 Å² and 128 atoms; the film is strained by −2.0% and −4.2% in the plane and +3.9% along its normal", "values": {"work_of_separation_J_per_m2": 5.01, "shortest_distance_across_A": 2.04, "contact_potential_eV": -0.95}, "standard_errors": {"work_of_separation_J_per_m2": 0.07, "contact_potential_eV": 0.02, "shortest_distance_across_A": 0.01}, "definitions": {"work_of_separation_J_per_m2": "The energy to part the interface into two relaxed slabs, with the film still strained.", "shortest_distance_across_A": "The shortest distance between an atom of the substrate and one of the film.", "contact_potential_eV": "The film's work function less the substrate's, on the bare faces that join.", "standard_errors": "Rough allowances for tied endings, a field in a slab, charge in r²SCAN's bands or a semimetal's gap on the k-mesh. They aren't statistical, and leave out the method's own error."}, "search": ["the learned potential PET-MAD, with D3's dispersion, relaxed 30 placings of 3 pairs of endings, and has a work of separation of 4.96 J/m² for this one", "Ru ends, before relaxing and in one cell of its face, in Ru, Ru at 0.3 Å, Ru at 2.1 Å, Ru at 2.4 Å", "MoN ends, before relaxing and in one cell of its face, in Mo₄N₄, Mo₄N₄ at 1.4 Å, Mo₄N₄ at 2.9 Å"], "other_endings": ["in the same DFT with MoN ending in Mo₄N₄, Mo₄N₄ at 1.5 Å, Mo₄N₄ at 3.0 Å, which ranks 0.05 J/m² behind: contact potential −0.91 eV and work of separation 4.86 J/m², with a bare work function of 4.14 eV for MoN and N–Ru nearest across (its joined cell's furthest atom, of Ru, moved 0.31 Å)", "in the same DFT with MoN ending in Mo₂N₂, Mo₄N₄ at 1.5 Å, Mo₄N₄ at 3.0 Å (the cut goes through a plane of Mo₄N₄, and leaves it partly filled, with Mo₂N₂), which ranks 1.29 J/m² behind: contact potential −0.69 eV and work of separation 3.73 J/m², with a bare work function of 4.36 eV for MoN and N–Ru nearest across (its joined cell's furthest atom, of Mo, moved 0.54 Å)", "another pair of endings ties with the first, in this ranking or in the potential's alone, so its values could have come first"], "bonding": "shortest distance across 2.04 Å (N–Ru, the film's atom first); contacts within 1.17 times their covalent radii and 0.7 Å of both atoms' shortest: N–Ru 7.6 per nm² at 2.04–2.16 Å, Mo–Ru 30.5 per nm² at 2.56–3.26 Å", "structure": {"cell_A": [[-5.398, 0.0, 0.0], [0.0, -9.731, 0.0], [0.0, 0.0, 40.32]], "symbols": "Ru Ru Ru Ru Ru Ru Ru Ru Ru Ru Ru Ru Ru Ru Ru Ru Ru Ru Ru Ru Ru Ru Ru Ru Ru Ru Ru Ru Ru Ru Ru Ru Ru Ru Ru Ru Ru Ru Ru Ru Ru Ru Ru Ru Ru Ru Ru Ru Mo Mo N N N N Mo Mo Mo Mo Mo Mo N N N N Mo Mo N N N N Mo Mo Mo Mo Mo Mo N N N N Mo Mo N N N N Mo Mo Mo Mo Mo Mo N N N N Mo Mo N N N N Mo Mo Mo Mo Mo Mo N N N N Mo Mo N N N N Mo Mo Mo Mo Mo Mo N N N N", "substrate_atoms": 48, "positions_from_the_learned_potential_A": [[-4.05, -0.17, 7.33], [-2.7, -2.39, 7.62], [-4.05, -3.95, 9.29], [-4.05, -1.32, 9.59], [-2.7, -2.81, 11.34], [-2.7, -0.19, 11.68], [-4.04, -1.69, 13.39], [-2.7, -3.93, 13.71], [-2.7, -0.55, 15.41], [-4.02, -2.83, 15.8], [-2.69, -4.31, 17.54], [-2.66, -1.68, 17.73], [-1.35, -0.17, 7.33], [-0.0, -2.39, 7.62], [-1.35, -3.95, 9.29], [-1.35, -1.32, 9.59], [-0.0, -2.81, 11.34], [-0.0, -0.19, 11.68], [-1.35, -1.69, 13.39], [-5.4, -3.93, 13.7], [-5.39, -0.56, 15.38], [-1.32, -2.81, 15.8], [-5.36, -4.33, 17.58], [-5.4, -1.67, 17.73], [-2.7, -5.04, 7.33], [-1.35, -7.26, 7.62], [-2.7, -8.81, 9.29], [-2.7, -6.19, 9.59], [-1.35, -7.67, 11.34], [-1.35, -5.05, 11.68], [-2.7, -6.55, 13.39], [-1.35, -8.8, 13.71], [-1.34, -5.41, 15.4], [-2.72, -7.68, 15.79], [-1.35, -9.19, 17.53], [-1.39, -6.53, 17.7], [-0.0, -5.04, 7.33], [-4.05, -7.26, 7.62], [-0.0, -8.81, 9.29], [-0.0, -6.19, 9.59], [-4.05, -7.67, 11.34], [-4.05, -5.05, 11.68], [-0.0, -6.55, 13.39], [-4.05, -8.79, 13.7], [-4.05, -5.42, 15.38], [-0.02, -7.69, 15.78], [-4.1, -9.2, 17.54], [-4.04, -6.53, 17.71], [-0.75, -5.43, 32.8], [-3.45, -0.58, 32.8], [-2.11, -8.78, 32.98], [-4.8, -6.95, 32.99], [-2.1, -3.91, 32.98], [-4.8, -2.09, 32.99], [-0.76, -0.56, 32.71], [-3.45, -5.44, 32.71], [-0.75, -2.98, 31.62], [-3.45, -3.03, 31.62], [-3.45, -7.84, 31.62], [-0.74, -7.89, 31.62], [-4.74, -9.5, 31.44], [-2.04, -6.23, 31.44], [-4.86, -4.64, 31.44], [-2.16, -1.37, 31.44], [-0.75, -0.57, 30.08], [-3.45, -5.44, 30.08], [-2.11, -3.77, 30.06], [-4.81, -2.24, 30.07], [-2.09, -8.63, 30.07], [-4.79, -7.1, 30.07], [-0.75, -5.43, 29.88], [-3.45, -0.57, 29.88], [-0.77, -7.76, 28.58], [-3.46, -7.97, 28.57], [-3.43, -2.89, 28.57], [-0.73, -3.11, 28.57], [-4.65, -4.65, 28.53], [-1.95, -1.35, 28.53], [-4.94, -9.52, 28.53], [-2.24, -6.21, 28.53], [-0.75, -5.43, 27.24], [-3.44, -0.57, 27.23], [-2.1, -8.63, 27.07], [-4.81, -7.1, 27.07], [-2.11, -3.77, 27.06], [-4.8, -2.23, 27.06], [-0.74, -0.56, 26.9], [-3.44, -5.44, 26.89], [-0.79, -2.87, 25.58], [-3.49, -3.13, 25.57], [-3.42, -7.73, 25.57], [-0.72, -8.0, 25.58], [-4.63, -9.52, 25.57], [-1.93, -6.21, 25.58], [-4.96, -4.65, 25.58], [-2.27, -1.35, 25.58], [-0.75, -0.57, 24.24], [-3.45, -5.43, 24.24], [-2.14, -3.78, 24.1], [-4.83, -2.22, 24.1], [-2.07, -8.65, 24.11], [-4.78, -7.08, 24.11], [-0.75, -5.42, 23.96], [-3.45, -0.57, 23.95], [-0.7, -7.76, 22.63], [-3.4, -7.97, 22.65], [-3.51, -2.89, 22.61], [-0.81, -3.11, 22.62], [-4.72, -4.61, 22.69], [-2.02, -1.39, 22.7], [-4.89, -9.49, 22.67], [-2.18, -6.24, 22.68], [-0.74, -5.44, 21.36], [-3.43, -0.57, 21.36], [-1.93, -8.76, 21.21], [-4.61, -6.95, 21.23], [-2.29, -3.89, 21.17], [-4.99, -2.11, 21.18], [-0.69, -0.52, 20.2], [-3.43, -5.48, 20.2], [-1.29, -3.18, 19.5], [-3.95, -2.89, 19.57], [-2.72, -8.1, 19.44], [-0.06, -7.7, 19.53], [-4.32, -9.37, 19.65], [-1.67, -6.39, 19.74], [-5.16, -4.53, 19.68], [-2.42, -1.49, 19.77]], "relaxed_positions_A": [[-4.05, -0.17, 7.33], [-2.7, -2.39, 7.62], [-4.05, -3.95, 9.29], [-4.05, -1.32, 9.59], [-2.7, -2.81, 11.34], [-2.7, -0.19, 11.68], [-4.04, -1.68, 13.39], [-2.69, -3.91, 13.72], [-2.71, -0.54, 15.42], [-4.05, -2.79, 15.84], [-2.7, -4.28, 17.51], [-2.66, -1.68, 17.81], [-1.35, -0.17, 7.33], [-0.0, -2.39, 7.62], [-1.35, -3.95, 9.29], [-1.35, -1.32, 9.59], [-0.0, -2.81, 11.34], [-0.0, -0.19, 11.68], [-1.35, -1.67, 13.38], [-5.39, -3.91, 13.72], [-5.39, -0.55, 15.37], [-1.31, -2.8, 15.85], [-5.4, -4.3, 17.66], [-5.38, -1.63, 17.8], [-2.7, -5.04, 7.33], [-1.35, -7.26, 7.62], [-2.7, -8.81, 9.29], [-2.7, -6.19, 9.59], [-1.35, -7.67, 11.34], [-1.35, -5.05, 11.68], [-2.7, -6.53, 13.38], [-1.36, -8.79, 13.71], [-1.33, -5.38, 15.42], [-2.73, -7.64, 15.77], [-1.36, -9.15, 17.39], [-1.42, -6.53, 17.73], [-0.0, -5.04, 7.33], [-4.05, -7.26, 7.62], [-0.0, -8.81, 9.29], [-0.0, -6.19, 9.59], [-4.05, -7.67, 11.34], [-4.05, -5.05, 11.68], [-0.01, -6.54, 13.38], [-4.05, -8.78, 13.7], [-4.05, -5.39, 15.42], [-0.01, -7.65, 15.76], [-4.12, -9.2, 17.51], [-4.04, -6.52, 17.7], [-0.99, -5.45, 32.83], [-3.7, -0.59, 32.83], [-2.35, -8.79, 33.01], [-5.04, -6.97, 33.02], [-2.34, -3.93, 33.01], [-5.05, -2.11, 33.02], [-1.0, -0.58, 32.74], [-3.69, -5.45, 32.75], [-1.0, -3.0, 31.65], [-3.7, -3.04, 31.65], [-3.69, -7.86, 31.65], [-0.99, -7.91, 31.65], [-4.98, -9.52, 31.47], [-2.28, -6.25, 31.47], [-5.1, -4.65, 31.47], [-2.4, -1.39, 31.47], [-0.99, -0.58, 30.11], [-3.69, -5.46, 30.11], [-2.35, -3.78, 30.09], [-5.05, -2.26, 30.1], [-2.34, -8.65, 30.1], [-5.04, -7.12, 30.1], [-0.99, -5.45, 29.91], [-3.69, -0.59, 29.91], [-1.01, -7.77, 28.61], [-3.71, -7.99, 28.6], [-3.68, -2.9, 28.6], [-0.98, -3.13, 28.6], [-4.9, -4.67, 28.56], [-2.2, -1.36, 28.56], [-5.18, -9.53, 28.56], [-2.48, -6.23, 28.56], [-0.99, -5.45, 27.27], [-3.69, -0.59, 27.26], [-2.35, -8.65, 27.1], [-5.05, -7.11, 27.1], [-2.35, -3.78, 27.09], [-5.05, -2.25, 27.09], [-0.99, -0.58, 26.93], [-3.69, -5.45, 26.92], [-1.03, -2.89, 25.61], [-3.73, -3.15, 25.6], [-3.67, -7.74, 25.61], [-0.97, -8.02, 25.61], [-4.87, -9.53, 25.6], [-2.17, -6.23, 25.61], [-5.21, -4.66, 25.61], [-2.51, -1.37, 25.61], [-0.99, -0.58, 24.29], [-3.7, -5.45, 24.27], [-2.38, -3.77, 24.13], [-5.05, -2.26, 24.13], [-2.34, -8.69, 24.18], [-5.05, -7.07, 24.18], [-1.0, -5.42, 23.97], [-3.7, -0.59, 23.94], [-0.99, -7.79, 22.77], [-3.7, -7.94, 22.77], [-3.72, -2.91, 22.59], [-1.02, -3.15, 22.66], [-4.95, -4.64, 22.69], [-2.22, -1.38, 22.65], [-5.18, -9.53, 22.61], [-2.42, -6.25, 22.69], [-0.97, -5.42, 21.38], [-3.64, -0.59, 21.34], [-2.32, -8.74, 21.36], [-4.96, -7.03, 21.37], [-2.44, -3.88, 21.17], [-5.15, -2.22, 21.17], [-0.88, -0.44, 20.76], [-3.69, -5.84, 20.2], [-1.13, -2.96, 19.72], [-3.83, -3.11, 19.67], [-2.67, -8.29, 19.43], [-0.02, -7.72, 19.51], [-4.55, -9.46, 19.62], [-1.77, -6.53, 19.77], [-5.22, -4.6, 19.73], [-2.49, -1.44, 19.83]], "largest_force_eV_per_A": 0.068}, "run_times": ["structure search with the learned potential PET-MAD and D3 (128 atoms): 305 s on 16 vCPUs (Intel Xeon).", "r²SCAN+rVV10 relaxation of a slab in our DFT code, 8 runs (48 to 128 atoms): 51 to 893 s each on 16 vCPUs (AMD EPYC).", "r²SCAN+rVV10 single point of a slab in our DFT code, 7 runs (48 to 128 atoms): 61 to 272 s each on 16 vCPUs (AMD EPYC)."]}